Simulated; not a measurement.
{"material": "amorphous Sn₆₉In₁₉Ga₁₂ oxide", "family": "amorphous oxide semiconductors", "design": {"base": "Sn", "second": "Ga", "second_percent": 12, "third": "In", "third_percent": 19, "fourth": null, "fourth_percent": 0}, "nominal_atomic_percent": {"Ga": 4.22, "In": 6.68, "O": 64.85, "Sn": 24.25}, "method": "One cell of this glass, which learned potentials quenched from the melt and DFT then relaxed. One cell's values scatter about the glass's. Springs kept the hot anions from pairing. So fast a quench leaves more disorder than a real glass has, and the composition may really crystallise or unmix. VASP then calculated the cells in r²SCAN+rVV10 at one k-point, without spin. A cell counts as relaxed if no force is over 0.15 eV/Å. A learned potential proposes how the ions follow a strain or a field, and directions in which it slides are pinned. That can leave one cell's modulus a fifth too high. The moduli are Voigt's averages, an upper bound. Neighbours are counted within 1.32 times the cation's usual distance to its three nearest anions, and their means are over the cations. The mean bond length averages each kind of bond's median. The formation energy is from the elements' crystals and molecules, whose runs had their own cutoff and k-meshes, with no correction. The electrons' responses are plain r²SCAN's. The spectrum is of independent electrons on a finer mesh, with the empty bands raised by HSE06's shift. Tauc's line is fitted where α is 30,000 to 200,000 per cm, and no gap is given where it ends well below the cells' lowest transitions. The index is at 633 nm, from ε∞ in a finite field, with that spectrum's dispersion.", "check_against_measurements": {"summary": "Against measurements on dense films and bulk glasses of oxides and oxynitrides, this method's mean error, and its root-mean-square error in a change, were: density 1% low and 5% (45 cases); Young's modulus 18% low and 21% (29 cases); index 1% high and 3% (34 cases); dielectric constant κ 3% low and 37% (76 cases); Tauc gap 13% low and 23% (31 cases, and 1 with no value). Over amorphous materials of all sorts, they were 1% high and 2% for 50 bond lengths, and 1% high and 13% for 53 coordination numbers. No formation energy or thermal conductivity was compared.", "properties": {"density": {"bar": "met", "least_change_taken_as_resolved": "12%"}, "Young's modulus": {"bar": "missed, with an error in a change of 21% (23% among films), against a bar of 11% and 64% for predicting no change", "least_change_taken_as_resolved": "26%"}, "refractive index": {"bar": "missed, with an error in a change of 4.1% among films, against a bar of 3.5% and 19% for predicting no change", "least_change_taken_as_resolved": "7%"}, "dielectric constant κ": {"bar": "missed, with an error in a change of 37% (45% among films), against a bar of 15% and 90% for predicting no change", "least_change_taken_as_resolved": "57%"}, "mean bond length": {"bar": "missed, with an error in a change of 2.7% among films, against a bar of 2% and 22% for predicting no change", "least_change_taken_as_resolved": "4%"}, "mean coordination number": {"bar": "missed, with an error in a change of 13% (15% among films), against a bar of 10% and 69% for predicting no change", "least_change_taken_as_resolved": "17%"}}}, "atoms_in_the_cell": {"Ga": 5, "In": 7, "O": 66, "Sn": 24}, "density_g_per_cm3": 6.588, "youngs_modulus_gpa": 133.774, "mean_coordination": 5.694, "mean_bond_length_angstrom": 2.063, "formation_energy_ev_per_atom": -1.82, "bulk_modulus_gpa": 119.142, "shear_modulus_gpa": 50.947, "failures": [], "structure_from_the_learned_potential": {"cubic_cell_side_angstrom": 10.837, "positions_angstrom": {"Ga": [[10.206, 8.98, 2.598], [3.712, 8.842, 9.66], [8.81, 3.321, 4.037], [9.652, 10.632, 4.936], [7.074, 9.601, 4.099]], "In": [[1.538, 8.017, 4.805], [5.452, 7.281, 2.462], [3.601, 2.801, 6.167], [2.088, 2.322, 9.111], [7.559, 4.114, 1.45], [5.989, 10.508, 1.012], [8.73, 6.943, 0.192]], "O": [[9.518, 7.327, 2.111], [7.934, 10.325, 5.63], [1.18, 0.36, 9.095], [9.135, 10.235, 9.254], [5.033, 5.73, 6.735], [5.449, 6.578, 4.382], [3.238, 1.483, 4.289], [10.832, 0.239, 6.295], [10.351, 7.812, 10.072], [1.182, 6.157, 3.951], [3.764, 3.766, 8.246], [4.186, 4.959, 10.695], [1.482, 3.672, 10.639], [9.021, 1.81, 5.059], [10.297, 8.79, 4.729], [9.499, 4.979, 0.831], [10.823, 6.639, 6.238], [7.749, 0.674, 0.581], [3.292, 3.002, 2.144], [5.318, 9.51, 5.011], [2.174, 8.979, 10.718], [4.703, 3.663, 4.591], [0.993, 4.02, 2.368], [9.531, 5.541, 8.959], [6.351, 1.223, 4.178], [9.187, 8.06, 7.49], [4.522, 7.848, 0.499], [1.162, 8.618, 2.755], [7.787, 5.808, 6.282], [4.195, 7.203, 8.826], [8.917, 2.705, 2.297], [6.342, 1.966, 9.285], [3.561, 6.144, 2.231], [4.576, 0.502, 2.291], [6.453, 8.114, 7.183], [6.88, 10.807, 8.017], [10.054, 1.8, 10.682], [10.281, 9.964, 0.948], [3.015, 7.404, 6.27], [5.077, 1.345, 6.723], [0.709, 2.873, 4.947], [1.277, 6.275, 0.968], [3.59, 9.952, 8.08], [2.171, 1.603, 7.067], [6.774, 6.098, 1.047], [0.269, 3.017, 8.403], [2.319, 4.566, 6.189], [3.706, 8.643, 3.018], [5.202, 9.992, 10.044], [6.403, 4.933, 9.19], [5.851, 3.006, 1.177], [8.422, 3.396, 9.62], [9.755, 4.055, 6.483], [3.895, 1.701, 9.9], [1.563, 5.891, 8.69], [6.538, 9.11, 2.373], [0.951, 8.828, 8.097], [7.212, 7.827, 9.905], [7.715, 7.87, 4.274], [7.152, 4.122, 3.623], [9.011, 10.406, 3.15], [0.477, 0.918, 2.711], [9.724, 4.963, 4.018], [2.36, 9.887, 5.316], [8.665, 1.732, 7.569], [6.908, 3.408, 6.512]], "Sn": [[0.246, 9.69, 9.964], [7.096, 1.333, 6.143], [8.948, 7.372, 5.636], [0.015, 7.014, 8.284], [5.078, 2.38, 3.032], [8.107, 4.461, 7.84], [6.176, 4.9, 5.252], [5.107, 3.39, 9.873], [1.791, 10.455, 7.214], [4.986, 7.718, 6.012], [7.703, 9.045, 8.351], [2.547, 7.827, 1.532], [3.205, 5.72, 7.625], [10.74, 5.732, 2.403], [8.304, 1.288, 9.518], [2.626, 4.684, 1.182], [5.575, 6.522, 10.16], [1.668, 2.334, 3.235], [10.362, 3.825, 10.112], [3.836, 10.386, 3.98], [0.514, 4.864, 5.386], [9.581, 0.932, 1.629], [4.997, 0.531, 8.572], [10.472, 2.171, 6.685]]}}, "structure_relaxed_by_dft": {"cubic_cell_side_angstrom": 10.843, "positions_angstrom": {"Ga": [[10.213, 8.985, 2.612], [3.709, 8.841, 9.662], [8.807, 3.324, 4.041], [9.657, 10.655, 4.935], [7.087, 9.622, 4.08]], "In": [[1.529, 8.02, 4.82], [5.468, 7.291, 2.463], [3.597, 2.805, 6.175], [2.089, 2.311, 9.132], [7.567, 4.113, 1.445], [5.985, 10.529, 1.004], [8.732, 6.949, 0.2]], "O": [[9.531, 7.328, 2.112], [7.938, 10.331, 5.635], [1.187, 0.354, 9.107], [9.139, 10.24, 9.261], [5.033, 5.727, 6.738], [5.449, 6.587, 4.383], [3.225, 1.478, 4.301], [0.007, 0.246, 6.296], [10.348, 7.817, 10.079], [1.182, 6.158, 3.956], [3.769, 3.77, 8.259], [4.202, 4.954, 10.713], [1.495, 3.687, 10.64], [9.034, 1.808, 5.061], [10.299, 8.8, 4.724], [9.514, 4.981, 0.83], [10.822, 6.644, 6.24], [7.756, 0.67, 0.575], [3.296, 2.999, 2.152], [5.326, 9.52, 5.009], [2.17, 8.984, 10.729], [4.704, 3.657, 4.596], [0.992, 4.015, 2.371], [9.533, 5.55, 8.96], [6.362, 1.228, 4.18], [9.178, 8.066, 7.489], [4.529, 7.849, 0.492], [1.177, 8.623, 2.763], [7.791, 5.813, 6.277], [4.19, 7.191, 8.832], [8.911, 2.701, 2.298], [6.351, 1.96, 9.285], [3.572, 6.146, 2.242], [4.582, 0.509, 2.301], [6.447, 8.117, 7.191], [6.869, 10.803, 8.01], [10.068, 1.81, 10.696], [10.302, 9.976, 0.959], [3.012, 7.407, 6.271], [5.078, 1.349, 6.726], [0.714, 2.879, 4.958], [1.289, 6.282, 0.973], [3.594, 9.947, 8.07], [2.19, 1.597, 7.088], [6.786, 6.094, 1.044], [0.272, 3.006, 8.411], [2.313, 4.57, 6.199], [3.725, 8.665, 3.003], [5.203, 9.995, 10.043], [6.408, 4.933, 9.187], [5.858, 2.999, 1.173], [8.431, 3.398, 9.618], [9.757, 4.06, 6.493], [3.902, 1.692, 9.911], [1.554, 5.9, 8.69], [6.547, 9.121, 2.353], [0.948, 8.831, 8.096], [7.215, 7.825, 9.907], [7.714, 7.878, 4.265], [7.147, 4.133, 3.618], [8.994, 10.418, 3.147], [0.457, 0.922, 2.738], [9.727, 4.966, 4.016], [2.366, 9.887, 5.319], [8.672, 1.719, 7.571], [6.92, 3.406, 6.507]], "Sn": [[0.248, 9.693, 9.977], [7.095, 1.326, 6.151], [8.943, 7.381, 5.634], [0.006, 7.025, 8.287], [5.089, 2.387, 3.034], [8.105, 4.472, 7.839], [6.172, 4.905, 5.251], [5.114, 3.382, 9.88], [1.792, 10.457, 7.216], [4.983, 7.723, 6.012], [7.7, 9.051, 8.361], [2.557, 7.832, 1.537], [3.202, 5.721, 7.632], [10.751, 5.734, 2.404], [8.317, 1.292, 9.523], [2.637, 4.688, 1.192], [5.581, 6.52, 10.163], [1.667, 2.332, 3.244], [10.375, 3.835, 10.113], [3.841, 10.395, 3.987], [0.509, 4.871, 5.391], [9.578, 0.931, 1.627], [4.994, 0.527, 8.57], [10.474, 2.175, 6.691]]}}, "run_times": ["melt and quench on the learned potential PET-MAD-S 1.6 (with VASP's single points, to correct its pressure), 6 runs (97 to 102 atoms): 2,615 to 5,294 s each on 16 vCPUs (AMD EPYC, Intel Xeon).", "r²SCAN+rVV10 relaxation in VASP, 6 runs (97 to 102 atoms): 673 to 1,543 s each on 16 vCPUs (AMD EPYC, Intel Xeon).", "r²SCAN response to a field in VASP, 4 runs (97 to 102 atoms): 2,315 to 3,463 s each on 16 vCPUs (AMD EPYC, Intel Xeon).", "r²SCAN+rVV10 force constants in VASP, 4 runs (97 to 102 atoms): 1,252 to 2,163 s each on 16 vCPUs (AMD EPYC, Intel Xeon).", "r²SCAN+rVV10 elastic constants in VASP, 6 runs (97 to 102 atoms): 2,201 to 10,892 s each on 16 vCPUs (AMD EPYC, Intel Xeon).", "HSE06 levels in VASP, 4 runs (97 to 102 atoms): 237 to 428 s each on 16 vCPUs (AMD EPYC, Intel Xeon).", "r²SCAN optical spectrum in VASP, 4 runs (97 to 102 atoms): 1,412 to 4,428 s each on 16 vCPUs (AMD EPYC, Intel Xeon)."]}